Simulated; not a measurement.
{"formula": "K3TlCe2Se6", "space_group": "C2/m", "property": "relaxed structure and formation energy", "method": {"name": "r²SCAN+rVV10", "program": "dft", "known_error": "On compounds with a large volume per atom in our tests, it missed measured formation enthalpies by 0.06 eV per atom and volumes by 1.7% on average. Its competing phases and elements may have used any of our builds. Put on one zero, their energies agreed within 0.13 meV per atom in nine of ten, but about one magnetic run in fifty ended in another state."}, "notes": ["A learned potential took the relaxation's first steps, and DFT finished it. No distortion of lower symmetry was looked for, except any that an order of spins or orbitals brings, so the crystal may be unstable against one.", "The values with spin–orbit coupling rest on a further run, with no atom moved. All the others leave it out.", "The hull is built from a list of measured and predicted phases of these elements, in the same method. Most of those were relaxed by a learned potential and then loosely by DFT, which in a few left the potential's cell as it was.", "Without spin–orbit coupling, which lowers free atoms of Tl, Pb, Bi and Po, the cohesive energy is too high.", "A label such as K1 counts that element's sites, in the structure's order.", "The formation energy is relative to bcc K, hcp Tl, fcc Ce and trigonal Se.", "Our list of phases has no other structure of this formula, so none was compared.", "r²SCAN leaves the 4f electron of trivalent Ce at the Fermi level, which can make an insulator a metal. A partly filled 4f shell has several states in r²SCAN, and a calculation can end in one that is up to 0.1 eV per atom above the lowest.", "Without spin–orbit coupling, a narrow gap in r²SCAN+rVV10 of a compound of Sb, Te, Hg or Tl can be too wide as well as too narrow."], "caution": "Some of these results are doubtful; see the notes after them.", "values": {"formation_energy_eV_per_atom": -1.599, "energy_above_hull_meV_per_atom": 23, "cohesive_energy_eV_per_atom": 4.1, "band_gap_eV": 0.55, "gap_is_direct": true, "least_direct_gap_eV": 0.55, "density_g_per_cm3": 4.83, "volume_Å3_per_atom": 30.81, "magnetic_order": "none", "formation_energy_with_spin_orbit_eV_per_atom": -1.592, "band_gap_with_spin_orbit_eV": 0.48, "least_direct_gap_with_spin_orbit_eV": 0.48, "dimensions_of_bonding": 3, "is_polar": false, "nearest_neighbours_Å": {"Ce–Se": 2.87, "K–Se": 3.15, "Tl–Se": 3.18}, "neighbours": {"K1": "6 Se (2 at 3.15 and 4 at 3.41 Å) [KSe₆ octahedron, angles 79 to 101°]", "K2": "6 Se (2 at 3.22, 2 at 3.32 and 2 at 3.44 Å) [KSe₆ octahedron, angles 78 to 106°]", "Tl": "6 Se (2 at 3.18 and 4 at 3.21 Å) [TlSe₆ octahedron, angles 82 to 98°]", "Ce": "6 Se (2 at 2.87 and 4 at 2.88 Å) [CeSe₆ octahedron, angles 80 to 95°]", "Se1": "2 Ce at 2.88 Å, 3 K (1 at 3.15 and 2 at 3.32 Å) and 1 Tl at 3.18 Å", "Se2": "2 Ce at 2.87 and 2.88 Å (99° apart), 1 Tl at 3.21 Å and 3 K (1 at 3.22, 1 at 3.41 and 1 at 3.44 Å)"}, "lowest_mixture_of_other_formulas": [{"formula": "KCeSe2", "space_group": "R-3m", "share_of_atoms": 0.667, "formation_energy_eV_per_atom": -2.028, "structure_is_by_analogy": true}, {"formula": "KTlSe2", "space_group": "I4/mcm", "share_of_atoms": 0.333, "formation_energy_eV_per_atom": -0.808, "structure_is_from": "the Materials Project"}], "energy_above_that_mixture_meV_per_atom": 23}, "structure": {"cell": {"a": 7.598, "b": 13.109, "c": 7.842, "beta": 108.8}, "sites": [["K", "2a", 0, 0, 0], ["K", "4g", 0, 0.3467, 0], ["Tl", "2d", 0, 0.5, 0.5], ["Ce", "4h", 0, 0.1682, 0.5], ["Se", "4i", 0.2036, 0, 0.7083], ["Se", "8j", 0.2436, 0.184, 0.2864]], "relaxed_in": "r²SCAN+rVV10", "before_relaxation": {"source": "a calculated one from the Alexandria database", "space_group": "C2/m", "cell": {"a": 7.685, "b": 13.289, "c": 7.994, "beta": 108.9}, "sites": [["K", "2a", 0, 0, 0], ["K", "4g", 0, 0.345, 0], ["Tl", "2d", 0, 0.5, 0.5], ["Ce", "4h", 0, 0.1678, 0.5], ["Se", "4i", 0.2011, 0, 0.7065], ["Se", "8j", 0.2439, 0.185, 0.2909]]}}, "notes_on_the_results": {"notes": ["With a gap as narrow as this crystal's, r²SCAN+rVV10 can put the wrong valley lowest, as it does in Ge.", "Through its 6 Se, Tl shares edges with 6 Ce. Through its 6 Se, Ce shares edges with 3 Tl and 3 Ce. That count leaves out K.", "No moments survive from a start with parallel spins.", "The band gap is direct, at the zone-boundary point k = (0, 0, 0.5). Here k is in the reciprocal axes of the conventional cell.", "Spin–orbit coupling changes the gap by at most a third, and on average narrows the direct gaps by under a third of the least one, so the bands are taken not to be inverted by it.", "Its Ce comes out tetravalent, with no moment, which is doubtful in a compound without N, O, F or Cl: in our tests Ce was trivalent in all 30 such compounds that had a gap and a measured structure, though most of their formulas ask for that. So the real crystal, if it exists, may have moments on Ce, and then a narrower gap or none, whatever the method's usual error."]}, "run_times": {"relaxation_and_ground_state": ["The learned potential PET-MAD, first guess at the structure, which DFT may not use (12 atoms): 11 s on 4 vCPUs (AMD EPYC).", "r²SCAN+rVV10 single point, 2 runs (12 atoms): 21 s (32 k-points) and 22 s (3×3×3 k-mesh, spin-polarised) on 4 vCPUs (Intel Xeon).", "r²SCAN+rVV10 single point (12 atoms, 128 k-points): 20 s on 16 vCPUs (Intel Xeon).", "r²SCAN+rVV10 relaxation, 2 runs (12 atoms): 13 s (96 k-points, 2 steps) and 16 s (60 k-points, 6 steps) on 16 vCPUs (AMD EPYC).", "r²SCAN+rVV10 single point with band energies (12 atoms, 4×4×4 k-mesh, bands at 95 k-points): 10 s on 16 vCPUs (AMD EPYC).", "r²SCAN+rVV10 single point with band energies (12 atoms, 4×4×4 k-mesh, bands at 5 k-points): 29 s on 4 vCPUs (Intel Xeon).", "r²SCAN+rVV10+SOC single point with band energies, 2 runs (12 atoms, 32 k-points): 23 s (bands at 11 k-points) and 30 s (with a search for the band edges over many further k-points) on 16 vCPUs (Intel Xeon).", "Together these used 35 vCPU-minutes."]}}